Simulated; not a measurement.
{"material": "amorphous Tb₀.₈Si₀.₂O₁.₆ on GaN", "family": "amorphous insulators on GaN and silicon carbide", "design": {"channel": "GaN", "host": "Tb", "guest": "Si", "share": 0.2, "nitrogen": 0}, "what": "one periodic stack of amorphous Tb₀.₈Si₀.₂O₁.₆ and GaN(0001), with two interfaces", "formula": "Ga120Tb32H18N120O73Si8", "method": "Quenched from the melt with the learned potential PET-MAD, and partly relaxed in r²SCAN (our DFT code) with the channel's inner planes held. The barriers use this stack's line-up, HSE06 edges for the channel, and dielectric-dependent PBE0 edges for the vibrating glass. The channel is two mirrored halves, whose backs are capped with hydrogen and face each other across a gap.", "check_against_measurements": {"summary": "Barriers for holes were compared with 18 photoemission values from three groups, mostly of simple oxides on GaN. A change of insulator within one group's values was 0.63 eV off, against 1.03 eV for predicting no change, but among the metal oxides alone it was hardly better than predicting no change. Barriers for electrons failed the same check (1.6 eV off, no better than no change), and oxynitrides, the interface's own dipole and the other properties are unchecked.", "properties": {"barrier for holes": {"bar": "missed, with an error in a change of 0.63 eV, where 0.5 was allowed and predicting no change gives 1.03", "least_change_taken_as_resolved": "0.65 eV"}}, "failed": {"barrier for electrons": "an error in a change of 1.63 eV, against a bar of 0.50 and 1.60 for predicting no change"}}, "known_limit": "Against 12 measured cases on GaN and SiC, ten of this method's conduction edges were within about 0.8 eV, as often high as low. MgO's was about 3 eV too low, and that of an oxide of Al and Ti 1.5 eV too high. So a change in the barrier for electrons between insulators was no better than predicting none. Where our DFT code holds a lanthanide's 4f shell in the core, it uses pslibrary's PAW files with an added f projector. That projector was set by agreement with VASP, so a repeat in VASP isn't wholly independent.", "caveats": ["The learned potential treated Tb as Y. DFT has Tb with its 4f shell in the core, so the edges leave out any 4f levels.", "By our own rule, a cell is partly crystallised if its cations' strongest Bragg peak is over half a perfect crystal's. Glassy ones have 0.15 to 0.4 of it, and some lie between.", "The hybrid's gaps of these glasses can miss those of real films by about 2 eV either way. Silica's is 9.9 eV against a measured 8.9 (Afanas'ev and Stesmans, 2000), and MgO's barriers on GaN are 2.3 eV for holes and 0.1 for electrons, against a measured 1.2 and 2.8 (Supardan and colleagues, 2019)."], "quench_ps": 13.8, "partly_crystallised": false, "strongest_bragg_peak_of_the_cations": 0.282, "barriers_ev": {"electrons": 1.895, "holes": 0.991}, "r2scan_gap_at_one_k_point_ev": 2.34, "largest_force_left_ev_angstrom": 0.055, "structure_from_learned_potential": {"lattice_angstrom": [[9.567, 5.524, 0.0], [-9.567, 5.524, 0.0], [0.0, 0.0, 45.964]], "sites_fractional": [["Ga", 0.0024, 0.5035, 0.6098], ["Ga", 0.1683, 0.8326, 0.6098], ["Ga", 0.0038, 0.0054, 0.6132], ["Ga", 0.1723, 0.3399, 0.6115], ["Ga", 0.3363, 0.6714, 0.6075], ["Ga", 0.3373, 0.1735, 0.6108], ["Ga", 0.5093, 0.5076, 0.6095], ["Ga", 0.6631, 0.8373, 0.6115], ["Ga", 0.5061, 0.0066, 0.6111], ["Ga", 0.669, 0.3338, 0.6079], ["Ga", 0.8371, 0.6798, 0.6107], ["Ga", 0.8368, 0.1701, 0.6101], ["N", 0.1674, 0.6687, 0.5948], ["N", 0.3366, 0.0032, 0.598], ["N", 0.1683, 0.1705, 0.5971], ["N", 0.3389, 0.5044, 0.5964], ["N", 0.5011, 0.8404, 0.5957], ["N", 0.5035, 0.3363, 0.5957], ["N", 0.6705, 0.6761, 0.5957], ["N", 0.836, 0.0023, 0.5978], ["N", 0.6705, 0.1685, 0.5954], ["N", 0.8353, 0.5071, 0.5973], ["N", 0.0065, 0.8416, 0.597], ["N", 0.0031, 0.3366, 0.5968], ["Ga", 0.1666, 0.6672, 0.5531], ["Ga", 0.334, 0.0005, 0.5546], ["Ga", 0.1662, 0.1666, 0.5546], ["Ga", 0.3338, 0.4998, 0.5539], ["Ga", 0.501, 0.8348, 0.5536], ["Ga", 0.4999, 0.3334, 0.5535], ["Ga", 0.6672, 0.6682, 0.5538], ["Ga", 0.8338, 0.9999, 0.5548], ["Ga", 0.6669, 0.1662, 0.5533], ["Ga", 0.8342, 0.5018, 0.5542], ["Ga", 0.0007, 0.835, 0.5543], ["Ga", 0.0007, 0.3336, 0.5541], ["N", 0.0, 0.5, 0.54], ["N", 0.1667, 0.8333, 0.54], ["N", 0.0, 0.0, 0.54], ["N", 0.1667, 0.3333, 0.54], ["N", 0.3333, 0.6667, 0.54], ["N", 0.3333, 0.1667, 0.54], ["N", 0.5, 0.5, 0.54], ["N", 0.6667, 0.8333, 0.54], ["N", 0.5, 0.0, 0.54], ["N", 0.6667, 0.3333, 0.54], ["N", 0.8333, 0.6667, 0.54], ["N", 0.8333, 0.1667, 0.54], ["Ga", 0.0, 0.5, 0.4974], ["Ga", 0.1667, 0.8333, 0.4974], ["Ga", 0.0, 0.0, 0.4974], ["Ga", 0.1667, 0.3333, 0.4974], ["Ga", 0.3333, 0.6667, 0.4974], ["Ga", 0.3333, 0.1667, 0.4974], ["Ga", 0.5, 0.5, 0.4974], ["Ga", 0.6667, 0.8333, 0.4974], ["Ga", 0.5, 0.0, 0.4974], ["Ga", 0.6667, 0.3333, 0.4974], ["Ga", 0.8333, 0.6667, 0.4974], ["Ga", 0.8333, 0.1667, 0.4974], ["N", 0.1667, 0.6667, 0.4835], ["N", 0.3333, 1.0, 0.4835], ["N", 0.1667, 0.1667, 0.4835], ["N", 0.3333, 0.5, 0.4835], ["N", 0.5, 0.8333, 0.4835], ["N", 0.5, 0.3333, 0.4835], ["N", 0.6667, 0.6667, 0.4835], ["N", 0.8333, 1.0, 0.4835], ["N", 0.6667, 0.1667, 0.4835], ["N", 0.8333, 0.5, 0.4835], ["N", 0.0, 0.8333, 0.4835], ["N", 1.0, 0.3333, 0.4835], ["Ga", 0.1667, 0.6667, 0.4409], ["Ga", 0.3333, 1.0, 0.4409], ["Ga", 0.1667, 0.1667, 0.4409], ["Ga", 0.3333, 0.5, 0.4409], ["Ga", 0.5, 0.8333, 0.4409], ["Ga", 0.5, 0.3333, 0.4409], ["Ga", 0.6667, 0.6667, 0.4409], ["Ga", 0.8333, 1.0, 0.4409], ["Ga", 0.6667, 0.1667, 0.4409], ["Ga", 0.8333, 0.5, 0.4409], ["Ga", 0.0, 0.8333, 0.4409], ["Ga", 1.0, 0.3333, 0.4409], ["N", 0.0, 0.5, 0.427], ["N", 0.1667, 0.8333, 0.427], ["N", 0.0, 0.0, 0.427], ["N", 0.1667, 0.3333, 0.427], ["N", 0.3333, 0.6667, 0.427], ["N", 0.3333, 0.1667, 0.427], ["N", 0.5, 0.5, 0.427], ["N", 0.6667, 0.8333, 0.427], ["N", 0.5, 0.0, 0.427], ["N", 0.6667, 0.3333, 0.427], ["N", 0.8333, 0.6667, 0.427], ["N", 0.8333, 0.1667, 0.427], ["Ga", 0.0, 0.5, 0.3844], ["Ga", 0.1667, 0.8333, 0.3844], ["Ga", 0.0, 0.0, 0.3844], ["Ga", 0.1667, 0.3333, 0.3844], ["Ga", 0.3333, 0.6667, 0.3844], ["Ga", 0.3333, 0.1667, 0.3844], ["Ga", 0.5, 0.5, 0.3844], ["Ga", 0.6667, 0.8333, 0.3844], ["Ga", 0.5, 0.0, 0.3844], ["Ga", 0.6667, 0.3333, 0.3844], ["Ga", 0.8333, 0.6667, 0.3844], ["Ga", 0.8333, 0.1667, 0.3844], ["N", 0.1667, 0.6667, 0.3705], ["N", 0.3333, 1.0, 0.3705], ["N", 0.1667, 0.1667, 0.3705], ["N", 0.3333, 0.5, 0.3705], ["N", 0.5, 0.8333, 0.3705], ["N", 0.5, 0.3333, 0.3705], ["N", 0.6667, 0.6667, 0.3705], ["N", 0.8333, 1.0, 0.3705], ["N", 0.6667, 0.1667, 0.3705], ["N", 0.8333, 0.5, 0.3705], ["N", 0.0, 0.8333, 0.3705], ["N", 1.0, 0.3333, 0.3705], ["H", 0.3333, 1.0, 0.3483], ["H", 0.1667, 0.1667, 0.3483], ["H", 0.3333, 0.5, 0.3483], ["H", 0.5, 0.8333, 0.3483], ["H", 0.6667, 0.6667, 0.3483], ["H", 0.6667, 0.1667, 0.3483], ["H", 0.8333, 0.5, 0.3483], ["H", 0.0, 0.8333, 0.3483], ["H", 1.0, 0.3333, 0.3483], ["Ga", 0.9976, 0.501, 0.0036], ["Ga", 0.1626, 0.8336, 0.9983], ["Ga", 0.9965, 0.9977, 0.0008], ["Ga", 0.161, 0.3358, 0.9992], ["Ga", 0.3251, 0.6695, 0.9976], ["Ga", 0.3309, 0.1634, 0.9994], ["Ga", 0.4875, 0.4925, 0.0017], ["Ga", 0.659, 0.8258, 0.0007], ["Ga", 0.4962, 0.9987, 0.9978], ["Ga", 0.6668, 0.3295, 0.0025], ["Ga", 0.8279, 0.6631, 0.0008], ["Ga", 0.8308, 0.1592, 0.0024], ["N", 0.1628, 0.6687, 0.0143], ["N", 0.3303, 0.9972, 0.0136], ["N", 0.1653, 0.1696, 0.0129], ["N", 0.3262, 0.503, 0.0138], ["N", 0.4948, 0.8318, 0.013], ["N", 0.4983, 0.3302, 0.0137], ["N", 0.6595, 0.6586, 0.0136], ["N", 0.8269, 0.9901, 0.0153], ["N", 0.6634, 0.1618, 0.0142], ["N", 0.8288, 0.4988, 0.0153], ["N", 0.9942, 0.8283, 0.0139], ["N", 0.9962, 0.3326, 0.0146], ["Ga", 0.1676, 0.6684, 0.0565], ["Ga", 0.3332, 0.9994, 0.0559], ["Ga", 0.167, 0.1674, 0.0559], ["Ga", 0.3317, 0.5009, 0.0563], ["Ga", 0.4987, 0.833, 0.0558], ["Ga", 0.4997, 0.3327, 0.0566], ["Ga", 0.6661, 0.6661, 0.0566], ["Ga", 0.8327, 0.9982, 0.0571], ["Ga", 0.6656, 0.1647, 0.0567], ["Ga", 0.8329, 0.5001, 0.0575], ["Ga", 0.9998, 0.8324, 0.0564], ["Ga", 0.0004, 0.3332, 0.057], ["N", 0.0, 0.5, 0.0704], ["N", 0.1667, 0.8333, 0.0704], ["N", 0.0, 0.0, 0.0704], ["N", 0.1667, 0.3333, 0.0704], ["N", 0.3333, 0.6667, 0.0704], ["N", 0.3333, 0.1667, 0.0704], ["N", 0.5, 0.5, 0.0704], ["N", 0.6667, 0.8333, 0.0704], ["N", 0.5, 0.0, 0.0704], ["N", 0.6667, 0.3333, 0.0704], ["N", 0.8333, 0.6667, 0.0704], ["N", 0.8333, 0.1667, 0.0704], ["Ga", 0.0, 0.5, 0.113], ["Ga", 0.1667, 0.8333, 0.113], ["Ga", 0.0, 0.0, 0.113], ["Ga", 0.1667, 0.3333, 0.113], ["Ga", 0.3333, 0.6667, 0.113], ["Ga", 0.3333, 0.1667, 0.113], ["Ga", 0.5, 0.5, 0.113], ["Ga", 0.6667, 0.8333, 0.113], ["Ga", 0.5, 0.0, 0.113], ["Ga", 0.6667, 0.3333, 0.113], ["Ga", 0.8333, 0.6667, 0.113], ["Ga", 0.8333, 0.1667, 0.113], ["N", 0.1667, 0.6667, 0.1269], ["N", 0.3333, 1.0, 0.1269], ["N", 0.1667, 0.1667, 0.1269], ["N", 0.3333, 0.5, 0.1269], ["N", 0.5, 0.8333, 0.1269], ["N", 0.5, 0.3333, 0.1269], ["N", 0.6667, 0.6667, 0.1269], ["N", 0.8333, 1.0, 0.1269], ["N", 0.6667, 0.1667, 0.1269], ["N", 0.8333, 0.5, 0.1269], ["N", 0.0, 0.8333, 0.1269], ["N", 1.0, 0.3333, 0.1269], ["Ga", 0.1667, 0.6667, 0.1695], ["Ga", 0.3333, 1.0, 0.1695], ["Ga", 0.1667, 0.1667, 0.1695], ["Ga", 0.3333, 0.5, 0.1695], ["Ga", 0.5, 0.8333, 0.1695], ["Ga", 0.5, 0.3333, 0.1695], ["Ga", 0.6667, 0.6667, 0.1695], ["Ga", 0.8333, 1.0, 0.1695], ["Ga", 0.6667, 0.1667, 0.1695], ["Ga", 0.8333, 0.5, 0.1695], ["Ga", 0.0, 0.8333, 0.1695], ["Ga", 1.0, 0.3333, 0.1695], ["N", 0.0, 0.5, 0.1834], ["N", 0.1667, 0.8333, 0.1834], ["N", 0.0, 0.0, 0.1834], ["N", 0.1667, 0.3333, 0.1834], ["N", 0.3333, 0.6667, 0.1834], ["N", 0.3333, 0.1667, 0.1834], ["N", 0.5, 0.5, 0.1834], ["N", 0.6667, 0.8333, 0.1834], ["N", 0.5, 0.0, 0.1834], ["N", 0.6667, 0.3333, 0.1834], ["N", 0.8333, 0.6667, 0.1834], ["N", 0.8333, 0.1667, 0.1834], ["Ga", 0.0, 0.5, 0.226], ["Ga", 0.1667, 0.8333, 0.226], ["Ga", 0.0, 0.0, 0.226], ["Ga", 0.1667, 0.3333, 0.226], ["Ga", 0.3333, 0.6667, 0.226], ["Ga", 0.3333, 0.1667, 0.226], ["Ga", 0.5, 0.5, 0.226], ["Ga", 0.6667, 0.8333, 0.226], ["Ga", 0.5, 0.0, 0.226], ["Ga", 0.6667, 0.3333, 0.226], ["Ga", 0.8333, 0.6667, 0.226], ["Ga", 0.8333, 0.1667, 0.226], ["N", 0.1667, 0.6667, 0.2399], ["N", 0.3333, 1.0, 0.2399], ["N", 0.1667, 0.1667, 0.2399], ["N", 0.3333, 0.5, 0.2399], ["N", 0.5, 0.8333, 0.2399], ["N", 0.5, 0.3333, 0.2399], ["N", 0.6667, 0.6667, 0.2399], ["N", 0.8333, 1.0, 0.2399], ["N", 0.6667, 0.1667, 0.2399], ["N", 0.8333, 0.5, 0.2399], ["N", 0.0, 0.8333, 0.2399], ["N", 1.0, 0.3333, 0.2399], ["H", 0.3333, 1.0, 0.2621], ["H", 0.1667, 0.1667, 0.2621], ["H", 0.3333, 0.5, 0.2621], ["H", 0.5, 0.8333, 0.2621], ["H", 0.6667, 0.6667, 0.2621], ["H", 0.6667, 0.1667, 0.2621], ["H", 0.8333, 0.5, 0.2621], ["H", 0.0, 0.8333, 0.2621], ["H", 1.0, 0.3333, 0.2621], ["O", 0.7763, 0.3877, 0.8121], ["O", 0.3824, 0.5648, 0.9187], ["Si", 0.6628, 0.3948, 0.8331], ["Tb", 0.3674, 0.373, 0.6761], ["O", 0.1996, 0.9399, 0.833], ["Tb", 0.8767, 0.623, 0.7975], ["O", 0.7077, 0.3377, 0.9609], ["O", 0.173, 0.5406, 0.7818], ["O", 0.8874, 0.5347, 0.7017], ["O", 0.1234, 0.8398, 0.8976], ["O", 0.7189, 0.2341, 0.7607], ["Tb", 0.4652, 0.8375, 0.6818], ["O", 0.9762, 0.511, 0.9631], ["O", 0.6856, 0.3154, 0.6486], ["O", 0.5779, 0.7707, 0.7087], ["O", 0.7978, 0.6147, 0.9583], ["O", 0.2857, 0.7923, 0.751], ["O", 0.4798, 0.0193, 0.8055], ["O", 0.1351, 0.5832, 0.885], ["Tb", 0.9251, 0.4201, 0.8612], ["O", 0.686, 0.5505, 0.8262], ["O", 0.7475, 0.0947, 0.912], ["O", 0.1674, 0.3775, 0.9585], ["O", 0.6915, 0.3652, 0.8657], ["O", 0.3463, 0.4721, 0.7267], ["Si", 0.1695, 0.6619, 0.6615], ["O", 0.9776, 0.0141, 0.9006], ["Tb", 0.3356, 0.2765, 0.7423], ["Tb", 0.791, 0.9093, 0.7987], ["Tb", 0.1136, 0.0205, 0.8651], ["O", 0.2664, 0.3051, 0.9143], ["O", 0.4947, 0.2896, 0.8273], ["O", 0.6563, 0.7931, 0.9021], ["Si", 0.2494, 0.8992, 0.7343], ["Tb", 0.5918, 0.6346, 0.7418], ["O", 0.2143, 0.6616, 0.695], ["O", 0.9138, 0.1324, 0.782], ["O", 0.0146, 0.3184, 0.7211], ["Tb", 0.8275, 0.9679, 0.936], ["Tb", 0.6128, 0.6069, 0.9294], ["O", 0.6544, 0.9552, 0.7712], ["O", 0.353, 0.1156, 0.8976], ["Tb", 0.2305, 0.7949, 0.8619], ["Tb", 0.0758, 0.2309, 0.8139], ["O", 0.0051, 0.0086, 0.6541], ["Tb", 0.0166, 0.2057, 0.6812], ["Si", 0.9242, 0.6661, 0.7231], ["O", 0.6678, 0.9148, 0.8371], ["O", 0.4085, 0.8261, 0.8891], ["Tb", 0.7077, 0.1492, 0.8027], ["Tb", 0.7007, 0.3728, 0.7343], ["Tb", 0.4384, 0.3181, 0.8768], ["Tb", 0.8349, 0.0657, 0.8701], ["Tb", 0.5194, 0.7453, 0.863], ["Tb", 0.3358, 0.0912, 0.8025], ["Tb", 0.7188, 0.5061, 0.6712], ["Tb", 0.7836, 0.8426, 0.6797], ["Tb", 0.9199, 0.2956, 0.9316], ["O", 0.5051, 0.6586, 0.7837], ["Tb", 0.2213, 0.4285, 0.8786], ["O", 0.1498, 0.8399, 0.9587], ["Si", 0.1695, 0.5758, 0.8153], ["O", 0.9987, 0.9853, 0.9616], ["O", 0.4435, 0.4651, 0.9619], ["O", 0.9621, 0.0178, 0.8343], ["O", 0.052, 0.6181, 0.8264], ["O", 0.3396, 0.1806, 0.6506], ["O", 0.6967, 0.1966, 0.6993], ["O", 0.5489, 0.4224, 0.7637], ["O", 0.1679, 0.8077, 0.6513], ["O", 0.8969, 0.5779, 0.7535], ["O", 0.8266, 0.1799, 0.6512], ["Si", 0.3105, 0.4225, 0.9396], ["O", 0.3351, 0.9578, 0.7041], ["O", 0.8048, 0.7484, 0.7779], ["O", 0.4361, 0.5189, 0.8559], ["O", 0.631, 0.8405, 0.6505], ["O", 0.6451, 0.7968, 0.9604], ["O", 0.2072, 0.1837, 0.702], ["O", 0.7961, 0.6957, 0.7145], ["O", 0.2204, 0.2412, 0.8541], ["O", 0.2772, 0.0335, 0.7551], ["O", 0.8656, 0.1462, 0.9645], ["O", 0.2711, 0.2686, 0.7889], ["Tb", 0.1299, 0.6801, 0.9283], ["O", 0.3065, 0.6987, 0.9584], ["Tb", 0.4629, 0.4708, 0.8065], ["Tb", 0.4406, 0.8212, 0.7844], ["O", 0.9954, 0.2981, 0.8891], ["O", 0.1857, 0.3487, 0.6513], ["O", 0.5696, 0.4069, 0.9151], ["O", 0.3207, 0.6899, 0.6472], ["O", 0.8767, 0.4797, 0.9156], ["Tb", 0.1955, 0.0083, 0.6761], ["Si", 0.6872, 0.1812, 0.6644], ["Si", 0.8274, 0.4899, 0.9482], ["O", 0.3441, 0.1571, 0.9598], ["O", 0.8664, 0.0262, 0.7052], ["O", 0.8339, 0.7036, 0.6502], ["O", 0.0328, 0.5269, 0.6493], ["O", 0.546, 0.3914, 0.7049], ["O", 0.545, 0.0388, 0.6524], ["Tb", 0.8168, 0.1294, 0.7387], ["O", 0.1335, 0.4376, 0.8344], ["Tb", 0.1631, 0.0129, 0.9317], ["O", 0.8644, 0.221, 0.8384], ["Tb", 0.4909, 0.8338, 0.9322], ["Tb", 0.5144, 0.1904, 0.9322], ["Tb", 0.1772, 0.5226, 0.7333], ["O", 0.3211, 0.706, 0.8271], ["O", 0.5113, 0.0129, 0.9576], ["O", 0.5387, 0.5049, 0.6486], ["O", 0.077, 0.8123, 0.7231]]}, "structure_after_r2scan": {"lattice_angstrom": [[9.567, 5.524, 0.0], [-9.567, 5.524, 0.0], [0.0, 0.0, 45.964]], "sites_fractional": [["Ga", 0.0019, 0.5005, 0.6094], ["Ga", 0.1678, 0.8291, 0.6096], ["Ga", 0.0032, 0.0025, 0.6129], ["Ga", 0.1717, 0.3372, 0.6116], ["Ga", 0.3362, 0.6685, 0.6072], ["Ga", 0.3368, 0.1713, 0.6109], ["Ga", 0.5093, 0.505, 0.6098], ["Ga", 0.6628, 0.8347, 0.6113], ["Ga", 0.505, 0.0031, 0.6109], ["Ga", 0.668, 0.3302, 0.6077], ["Ga", 0.837, 0.6763, 0.6105], ["Ga", 0.8363, 0.1674, 0.6099], ["N", 0.1673, 0.666, 0.5945], ["N", 0.3359, 0.0008, 0.598], ["N", 0.168, 0.1684, 0.597], ["N", 0.339, 0.5018, 0.5965], ["N", 0.5007, 0.8379, 0.5956], ["N", 0.5033, 0.334, 0.5958], ["N", 0.6704, 0.6736, 0.5957], ["N", 0.8355, 1.0, 0.5976], ["N", 0.6698, 0.1653, 0.5953], ["N", 0.8344, 0.5035, 0.5972], ["N", 0.0063, 0.8387, 0.5968], ["N", 0.0027, 0.3339, 0.5967], ["Ga", 0.1665, 0.6668, 0.553], ["Ga", 0.3339, 0.0003, 0.5547], ["Ga", 0.1662, 0.1665, 0.5547], ["Ga", 0.3338, 0.4994, 0.554], ["Ga", 0.5009, 0.8346, 0.5536], ["Ga", 0.4998, 0.3332, 0.5537], ["Ga", 0.6671, 0.6679, 0.5539], ["Ga", 0.8339, 0.9995, 0.5548], ["Ga", 0.667, 0.1658, 0.5533], ["Ga", 0.8338, 0.5013, 0.5542], ["Ga", 0.0008, 0.8347, 0.5543], ["Ga", 0.0007, 0.3332, 0.5542], ["N", 0.0, 0.5, 0.54], ["N", 0.1667, 0.8333, 0.54], ["N", 0.0, 0.0, 0.54], ["N", 0.1667, 0.3333, 0.54], ["N", 0.3333, 0.6667, 0.54], ["N", 0.3333, 0.1667, 0.54], ["N", 0.5, 0.5, 0.54], ["N", 0.6667, 0.8333, 0.54], ["N", 0.5, 0.0, 0.54], ["N", 0.6667, 0.3333, 0.54], ["N", 0.8333, 0.6667, 0.54], ["N", 0.8333, 0.1667, 0.54], ["Ga", 0.0, 0.5, 0.4974], ["Ga", 0.1667, 0.8333, 0.4974], ["Ga", 0.0, 0.0, 0.4974], ["Ga", 0.1667, 0.3333, 0.4974], ["Ga", 0.3333, 0.6667, 0.4974], ["Ga", 0.3333, 0.1667, 0.4974], ["Ga", 0.5, 0.5, 0.4974], ["Ga", 0.6667, 0.8333, 0.4974], ["Ga", 0.5, 0.0, 0.4974], ["Ga", 0.6667, 0.3333, 0.4974], ["Ga", 0.8333, 0.6667, 0.4974], ["Ga", 0.8333, 0.1667, 0.4974], ["N", 0.1667, 0.6667, 0.4835], ["N", 0.3333, 1.0, 0.4835], ["N", 0.1667, 0.1667, 0.4835], ["N", 0.3333, 0.5, 0.4835], ["N", 0.5, 0.8333, 0.4835], ["N", 0.5, 0.3333, 0.4835], ["N", 0.6667, 0.6667, 0.4835], ["N", 0.8333, 1.0, 0.4835], ["N", 0.6667, 0.1667, 0.4835], ["N", 0.8333, 0.5, 0.4835], ["N", 0.0, 0.8333, 0.4835], ["N", 1.0, 0.3333, 0.4835], ["Ga", 0.1667, 0.6667, 0.4409], ["Ga", 0.3333, 1.0, 0.4409], ["Ga", 0.1667, 0.1667, 0.4409], ["Ga", 0.3333, 0.5, 0.4409], ["Ga", 0.5, 0.8333, 0.4409], ["Ga", 0.5, 0.3333, 0.4409], ["Ga", 0.6667, 0.6667, 0.4409], ["Ga", 0.8333, 1.0, 0.4409], ["Ga", 0.6667, 0.1667, 0.4409], ["Ga", 0.8333, 0.5, 0.4409], ["Ga", 0.0, 0.8333, 0.4409], ["Ga", 1.0, 0.3333, 0.4409], ["N", 0.0, 0.5, 0.427], ["N", 0.1667, 0.8333, 0.427], ["N", 0.0, 0.0, 0.427], ["N", 0.1667, 0.3333, 0.427], ["N", 0.3333, 0.6667, 0.427], ["N", 0.3333, 0.1667, 0.427], ["N", 0.5, 0.5, 0.427], ["N", 0.6667, 0.8333, 0.427], ["N", 0.5, 0.0, 0.427], ["N", 0.6667, 0.3333, 0.427], ["N", 0.8333, 0.6667, 0.427], ["N", 0.8333, 0.1667, 0.427], ["Ga", 0.0, 0.5, 0.3844], ["Ga", 0.1667, 0.8333, 0.3844], ["Ga", 0.0, 0.0, 0.3844], ["Ga", 0.1667, 0.3333, 0.3844], ["Ga", 0.3333, 0.6667, 0.3844], ["Ga", 0.3333, 0.1667, 0.3844], ["Ga", 0.5, 0.5, 0.3844], ["Ga", 0.6667, 0.8333, 0.3844], ["Ga", 0.5, 0.0, 0.3844], ["Ga", 0.6667, 0.3333, 0.3844], ["Ga", 0.8333, 0.6667, 0.3844], ["Ga", 0.8333, 0.1667, 0.3844], ["N", 0.1667, 0.6667, 0.3705], ["N", 0.3333, 1.0, 0.3705], ["N", 0.1667, 0.1667, 0.3705], ["N", 0.3333, 0.5, 0.3705], ["N", 0.5, 0.8333, 0.3705], ["N", 0.5, 0.3333, 0.3705], ["N", 0.6667, 0.6667, 0.3705], ["N", 0.8333, 1.0, 0.3705], ["N", 0.6667, 0.1667, 0.3705], ["N", 0.8333, 0.5, 0.3705], ["N", 0.0, 0.8333, 0.3705], ["N", 1.0, 0.3333, 0.3705], ["H", 0.3333, 1.0, 0.3483], ["H", 0.1667, 0.1667, 0.3483], ["H", 0.3333, 0.5, 0.3483], ["H", 0.5, 0.8333, 0.3483], ["H", 0.6667, 0.6667, 0.3483], ["H", 0.6667, 0.1667, 0.3483], ["H", 0.8333, 0.5, 0.3483], ["H", 0.0, 0.8333, 0.3483], ["H", 1.0, 0.3333, 0.3483], ["Ga", 0.9999, 0.5016, 0.0028], ["Ga", 0.1639, 0.8319, 0.9976], ["Ga", 0.9993, 0.998, 0.0016], ["Ga", 0.1633, 0.3368, 0.9991], ["Ga", 0.3289, 0.6702, 0.9973], ["Ga", 0.3284, 0.1619, 0.0004], ["Ga", 0.4886, 0.4919, 0.0011], ["Ga", 0.6586, 0.825, 0.0007], ["Ga", 0.4972, 0.0003, 0.9988], ["Ga", 0.6693, 0.3311, 0.0025], ["Ga", 0.8289, 0.6644, 0.0007], ["Ga", 0.8336, 0.1616, 0.0018], ["N", 0.1653, 0.6683, 0.014], ["N", 0.3295, 0.996, 0.0139], ["N", 0.1652, 0.1703, 0.0138], ["N", 0.3293, 0.5037, 0.0139], ["N", 0.4967, 0.8332, 0.0134], ["N", 0.4994, 0.3297, 0.0136], ["N", 0.66, 0.6584, 0.0136], ["N", 0.828, 0.9912, 0.0148], ["N", 0.6665, 0.1641, 0.0143], ["N", 0.8313, 0.5003, 0.0151], ["N", 0.9965, 0.828, 0.014], ["N", 0.9981, 0.3336, 0.0145], ["Ga", 0.1679, 0.6682, 0.0562], ["Ga", 0.3327, 0.9988, 0.056], ["Ga", 0.1668, 0.1679, 0.0563], ["Ga", 0.3323, 0.5013, 0.0561], ["Ga", 0.4989, 0.8333, 0.0558], ["Ga", 0.4996, 0.3327, 0.0565], ["Ga", 0.666, 0.6658, 0.0565], ["Ga", 0.8325, 0.9983, 0.0568], ["Ga", 0.6661, 0.1654, 0.0567], ["Ga", 0.8333, 0.5005, 0.0573], ["Ga", 0.0004, 0.8323, 0.0563], ["Ga", 0.0005, 0.3335, 0.0568], ["N", 0.0, 0.5, 0.0704], ["N", 0.1667, 0.8333, 0.0704], ["N", 0.0, 0.0, 0.0704], ["N", 0.1667, 0.3333, 0.0704], ["N", 0.3333, 0.6667, 0.0704], ["N", 0.3333, 0.1667, 0.0704], ["N", 0.5, 0.5, 0.0704], ["N", 0.6667, 0.8333, 0.0704], ["N", 0.5, 0.0, 0.0704], ["N", 0.6667, 0.3333, 0.0704], ["N", 0.8333, 0.6667, 0.0704], ["N", 0.8333, 0.1667, 0.0704], ["Ga", 0.0, 0.5, 0.113], ["Ga", 0.1667, 0.8333, 0.113], ["Ga", 0.0, 0.0, 0.113], ["Ga", 0.1667, 0.3333, 0.113], ["Ga", 0.3333, 0.6667, 0.113], ["Ga", 0.3333, 0.1667, 0.113], ["Ga", 0.5, 0.5, 0.113], ["Ga", 0.6667, 0.8333, 0.113], ["Ga", 0.5, 0.0, 0.113], ["Ga", 0.6667, 0.3333, 0.113], ["Ga", 0.8333, 0.6667, 0.113], ["Ga", 0.8333, 0.1667, 0.113], ["N", 0.1667, 0.6667, 0.1269], ["N", 0.3333, 1.0, 0.1269], ["N", 0.1667, 0.1667, 0.1269], ["N", 0.3333, 0.5, 0.1269], ["N", 0.5, 0.8333, 0.1269], ["N", 0.5, 0.3333, 0.1269], ["N", 0.6667, 0.6667, 0.1269], ["N", 0.8333, 1.0, 0.1269], ["N", 0.6667, 0.1667, 0.1269], ["N", 0.8333, 0.5, 0.1269], ["N", 0.0, 0.8333, 0.1269], ["N", 1.0, 0.3333, 0.1269], ["Ga", 0.1667, 0.6667, 0.1695], ["Ga", 0.3333, 1.0, 0.1695], ["Ga", 0.1667, 0.1667, 0.1695], ["Ga", 0.3333, 0.5, 0.1695], ["Ga", 0.5, 0.8333, 0.1695], ["Ga", 0.5, 0.3333, 0.1695], ["Ga", 0.6667, 0.6667, 0.1695], ["Ga", 0.8333, 1.0, 0.1695], ["Ga", 0.6667, 0.1667, 0.1695], ["Ga", 0.8333, 0.5, 0.1695], ["Ga", 0.0, 0.8333, 0.1695], ["Ga", 1.0, 0.3333, 0.1695], ["N", 0.0, 0.5, 0.1834], ["N", 0.1667, 0.8333, 0.1834], ["N", 0.0, 0.0, 0.1834], ["N", 0.1667, 0.3333, 0.1834], ["N", 0.3333, 0.6667, 0.1834], ["N", 0.3333, 0.1667, 0.1834], ["N", 0.5, 0.5, 0.1834], ["N", 0.6667, 0.8333, 0.1834], ["N", 0.5, 0.0, 0.1834], ["N", 0.6667, 0.3333, 0.1834], ["N", 0.8333, 0.6667, 0.1834], ["N", 0.8333, 0.1667, 0.1834], ["Ga", 0.0, 0.5, 0.226], ["Ga", 0.1667, 0.8333, 0.226], ["Ga", 0.0, 0.0, 0.226], ["Ga", 0.1667, 0.3333, 0.226], ["Ga", 0.3333, 0.6667, 0.226], ["Ga", 0.3333, 0.1667, 0.226], ["Ga", 0.5, 0.5, 0.226], ["Ga", 0.6667, 0.8333, 0.226], ["Ga", 0.5, 0.0, 0.226], ["Ga", 0.6667, 0.3333, 0.226], ["Ga", 0.8333, 0.6667, 0.226], ["Ga", 0.8333, 0.1667, 0.226], ["N", 0.1667, 0.6667, 0.2399], ["N", 0.3333, 1.0, 0.2399], ["N", 0.1667, 0.1667, 0.2399], ["N", 0.3333, 0.5, 0.2399], ["N", 0.5, 0.8333, 0.2399], ["N", 0.5, 0.3333, 0.2399], ["N", 0.6667, 0.6667, 0.2399], ["N", 0.8333, 1.0, 0.2399], ["N", 0.6667, 0.1667, 0.2399], ["N", 0.8333, 0.5, 0.2399], ["N", 0.0, 0.8333, 0.2399], ["N", 1.0, 0.3333, 0.2399], ["H", 0.3333, 1.0, 0.2621], ["H", 0.1667, 0.1667, 0.2621], ["H", 0.3333, 0.5, 0.2621], ["H", 0.5, 0.8333, 0.2621], ["H", 0.6667, 0.6667, 0.2621], ["H", 0.6667, 0.1667, 0.2621], ["H", 0.8333, 0.5, 0.2621], ["H", 0.0, 0.8333, 0.2621], ["H", 1.0, 0.3333, 0.2621], ["O", 0.77, 0.3706, 0.8118], ["O", 0.3739, 0.5435, 0.9164], ["Si", 0.6524, 0.3756, 0.8321], ["Tb", 0.3654, 0.371, 0.6771], ["O", 0.1686, 0.9043, 0.8306], ["Tb", 0.8722, 0.6096, 0.7976], ["O", 0.7102, 0.3444, 0.9608], ["O", 0.1894, 0.5338, 0.782], ["O", 0.8887, 0.5189, 0.7017], ["O", 0.1136, 0.8218, 0.8964], ["O", 0.7057, 0.2116, 0.7611], ["Tb", 0.4636, 0.8289, 0.682], ["O", 0.98, 0.5158, 0.9624], ["O", 0.6825, 0.3071, 0.6483], ["O", 0.5737, 0.7515, 0.7077], ["O", 0.7974, 0.619, 0.9586], ["O", 0.2759, 0.7736, 0.75], ["O", 0.4548, 0.9876, 0.8065], ["O", 0.1187, 0.5534, 0.8831], ["Tb", 0.9113, 0.3936, 0.8579], ["O", 0.6744, 0.5309, 0.8253], ["O", 0.7097, 0.0642, 0.9126], ["O", 0.1755, 0.3767, 0.9594], ["O", 0.6798, 0.3426, 0.8646], ["O", 0.3389, 0.4583, 0.7268], ["Si", 0.1683, 0.6553, 0.6612], ["O", 0.9597, 0.9899, 0.901], ["Tb", 0.3232, 0.2583, 0.7429], ["Tb", 0.7567, 0.8684, 0.7988], ["Tb", 0.0843, 0.9815, 0.8647], ["O", 0.2565, 0.2826, 0.9155], ["O", 0.4846, 0.2684, 0.826], ["O", 0.6468, 0.7891, 0.9008], ["Si", 0.2427, 0.8831, 0.7336], ["Tb", 0.589, 0.6137, 0.7412], ["O", 0.2121, 0.6514, 0.6945], ["O", 0.8928, 0.0934, 0.7823], ["O", 0.0074, 0.3023, 0.7226], ["Tb", 0.8303, 0.9663, 0.9381], ["Tb", 0.6097, 0.6044, 0.9283], ["O", 0.633, 0.9337, 0.7712], ["O", 0.3525, 0.1007, 0.8994], ["Tb", 0.2111, 0.7681, 0.8604], ["Tb", 0.0518, 0.1918, 0.8147], ["O", 0.0031, 0.0022, 0.6536], ["Tb", 0.0115, 0.1963, 0.6814], ["Si", 0.9215, 0.6489, 0.7232], ["O", 0.6341, 0.8796, 0.8378], ["O", 0.377, 0.7967, 0.8919], ["Tb", 0.6839, 0.1193, 0.8028], ["Tb", 0.6956, 0.3555, 0.7343], ["Tb", 0.4274, 0.2959, 0.8756], ["Tb", 0.8013, 0.0239, 0.8704], ["Tb", 0.4871, 0.7096, 0.8652], ["Tb", 0.3154, 0.0663, 0.8025], ["Tb", 0.7192, 0.4973, 0.6715], ["Tb", 0.7784, 0.8276, 0.6796], ["Tb", 0.8652, 0.2727, 0.928], ["O", 0.5144, 0.6499, 0.7847], ["Tb", 0.1959, 0.3908, 0.8799], ["O", 0.1521, 0.8308, 0.9578], ["Si", 0.1642, 0.5487, 0.8156], ["O", 0.0009, 0.9825, 0.9626], ["O", 0.4477, 0.4597, 0.9611], ["O", 0.9279, 0.9756, 0.8353], ["O", 0.0466, 0.5927, 0.8249], ["O", 0.3386, 0.1777, 0.6507], ["O", 0.6913, 0.1868, 0.6989], ["O", 0.5367, 0.4001, 0.764], ["O", 0.1672, 0.8013, 0.651], ["O", 0.8946, 0.5601, 0.7537], ["O", 0.8243, 0.1734, 0.6509], ["Si", 0.3094, 0.4088, 0.9393], ["O", 0.3313, 0.9455, 0.7039], ["O", 0.7964, 0.7264, 0.7753], ["O", 0.4126, 0.4855, 0.8551], ["O", 0.6293, 0.8343, 0.6502], ["O", 0.644, 0.7959, 0.9604], ["O", 0.2009, 0.1742, 0.7016], ["O", 0.793, 0.6764, 0.7138], ["O", 0.198, 0.2028, 0.8545], ["O", 0.2674, 0.0151, 0.7547], ["O", 0.8664, 0.1528, 0.9635], ["O", 0.254, 0.2453, 0.789], ["Tb", 0.1455, 0.67, 0.9271], ["O", 0.3209, 0.7014, 0.9582], ["Tb", 0.4468, 0.4496, 0.8062], ["Tb", 0.4206, 0.7912, 0.7851], ["O", 0.9652, 0.2658, 0.889], ["O", 0.1828, 0.3432, 0.6512], ["O", 0.5602, 0.4024, 0.913], ["O", 0.3196, 0.6836, 0.6468], ["O", 0.8666, 0.481, 0.9153], ["Tb", 0.1939, 0.0021, 0.6757], ["Si", 0.6841, 0.173, 0.6641], ["Si", 0.8332, 0.4988, 0.9484], ["O", 0.3285, 0.1523, 0.961], ["O", 0.8598, 0.0127, 0.7045], ["O", 0.8353, 0.6956, 0.6499], ["O", 0.0309, 0.5216, 0.6488], ["O", 0.5454, 0.3886, 0.7054], ["O", 0.5421, 0.0313, 0.652], ["Tb", 0.8072, 0.107, 0.7396], ["O", 0.1157, 0.4039, 0.8332], ["Tb", 0.1577, 0.9999, 0.9311], ["O", 0.8458, 0.1865, 0.8377], ["Tb", 0.5031, 0.8545, 0.9314], ["Tb", 0.5029, 0.1963, 0.9348], ["Tb", 0.171, 0.5106, 0.733], ["O", 0.3123, 0.6754, 0.8292], ["O", 0.5136, 0.0234, 0.9592], ["O", 0.5383, 0.5003, 0.6487], ["O", 0.0718, 0.797, 0.7227]]}, "definitions": "The barrier for holes is the channel's valence edge less the insulator's, and that for electrons is the insulator's conduction edge less the channel's. By our own rule, the glass's valence edge passes over one filled level for every 20 anions, which in oxides usually puts it 0.2 to 0.7 eV under the highest, and with nitrogen can put it further. Its conduction edge passes over up to as many empty levels that are spread over fewer than ten atoms.", "run_times": ["r²SCAN and HSE06 on the channel's crystal in our DFT code (4 atoms): 11 s on 16 vCPUs (Intel Xeon).", "melt, quench and vibrations of the glass with PET-MAD, 6 runs (104 atoms): 1,886 to 2,023 s each on 4 vCPUs (AMD EPYC).", "r²SCAN relaxation of the glass in our DFT code, 6 runs (104 atoms): 145 to 637 s each on 16 vCPUs (AMD EPYC, Intel Xeon).", "levels of the glass in our DFT code, once with HSE06 and twice with dielectric-dependent PBE0, 6 runs (104 atoms): 287 to 531 s each on 16 vCPUs (Intel Xeon).", "melt and quench of the insulator on the channel with PET-MAD, 10 runs (281 atoms): 754 to 1,422 s each on 16 vCPUs (AMD EPYC, Intel Xeon).", "r²SCAN relaxation of the stack in our DFT code, 10 runs (371 atoms): 387 to 1,198 s each on 16 vCPUs (Intel Xeon)."]}